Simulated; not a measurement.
{"formula": "Sr3Hf2O7", "space_group": "Ccce", "property": "Seebeck coefficient against doping and temperature", "of": {"carriers": "holes"}, "method": {"name": "Boltzmann equation at a constant relaxation time, on HSE06's bands with spin–orbit coupling, as our own script fitted them to its levels and r²SCAN's", "program": "The DFT code and BoltzTraP2 26.3.1", "known_error": "In our only tests with gaps over 1 eV in r²SCAN, on three oxides and TiCoSb, whose gaps reach 2.2 eV, it fell short of all 14 measured coefficients, typically by a third."}, "notes": ["BoltzTraP2 interpolated the bands from 142 k-points that symmetry leaves distinct, and misses further points near the edges by about 2 meV.", "Each mass is that of one parabolic band with as many holes and the same conductivity or Seebeck coefficient.", "The values without an axis are for grains of all orientations side by side.", "While one sign of carrier conducts, the coefficient depends on how the relaxation time changes with energy, and not on its length. The second set of values has scattering in proportion to the density of states, which in doped crystals missed measurements by more, nearly always falling short, and sometimes had the wrong sign.", "Doping only moves the Fermi level in the static crystal's bands, which is crude at 10²¹ per cm³. Phonon drag and polarons are left out, and whether the crystal can be so doped or so heated isn't calculated.", "The remaining notes are on the crystal's structure and ground state.", "The gap in r²SCAN is typically 20 to 30% too narrow, by our tests."], "caution": "Some of these results are doubtful; see the notes after them.", "structure": {"origin_choice": 2, "cell": {"a": 5.729, "b": 21.286, "c": 5.728}, "sites": [["Sr", "4a", 0, 0.25, 0.25], ["Sr", "8f", 0, 0.0615, 0.25], ["Hf", "8f", 0, 0.6516, 0.25], ["O", "4b", 0, 0.25, 0.75], ["O", "8f", 0, 0.5537, 0.25], ["O", "16i", 0.1992, 0.1532, 0.0507]], "relaxed_in": "r²SCAN", "starting_structure": "a calculated one from the Materials Project"}, "values": {"seebeck_coefficient_microvolt_per_K": null}, "ground_state": {"method": "r²SCAN", "program": "dft", "energy_above_hull_meV_per_atom": 11, "magnetic_order": "none"}, "notes_on_the_results": {"notes": ["The fit to HSE06's levels misses by more than our check allows. So the figures are only a guide, and aren't counted as this crystal's values.", "The bands are r²SCAN's, corrected by a fit to HSE06's own levels at 60 k-points. Near the edges the fit misses a point that is left out of it by about 33 meV, on average.", "The bands have a gap of 5.70 eV, against a gap of 4.75 eV in r²SCAN with spin–orbit coupling.", "Within 0.3 eV of their top, the valence bands have maxima at the zone-boundary point k = (0, 1, 0) (one valley), at Γ (one valley), at Γ (one valley, 0.04 eV lower), at the zone-boundary point k = (0.5, 0.5, 0.5) (one valley, 0.11 eV lower) and further off at other points. Here k is in the reciprocal axes of the conventional cell. Near the valence band's top the fit misses one of HSE06's own levels by 25 meV, so a valley there may be only the fit's, and the holes' masses and coefficients may be well off. Near the conduction band's bottom the fit misses one of HSE06's own levels by 94 meV. Valleys with a barrier of under 15 meV between them count as one.", "The highest power factor is sought among the dopings of 10¹⁷ to 10²¹ per cm³ that give the coefficient the carriers' own sign, and leave the Fermi level within 0.5 eV of the gap. At 600 and 900 K it is still rising at one of those limits."]}, "run_times": {"this_property": ["r²SCAN+SOC single point with band energies, 8 runs (24 atoms, 32 k-points): from 23 s (bands at 6 k-points) to 1.9 min (bands at 19 k-points) on 16 vCPUs, summing to 8.7 min.", "Gaussian-process model of a hybrid's correction to the bands, 5 runs: 1 to 5 s each on 4 vCPUs (AMD EPYC), summing to 11 s.", "HSE06+SOC single point with band energies, 9 runs (24 atoms, 15 k-points, bands at 6 k-points, light settings): 97 s to 2.9 min each on 32 vCPUs (Intel Xeon), summing to 21 min.", "BoltzTraP2, band interpolation and Boltzmann transport (24 atoms, 27 bands, 142 irreducible k-points): 13 s on 4 vCPUs (AMD EPYC).", "BoltzTraP2, band interpolation and search for valleys (24 atoms, 27 bands, 142 irreducible k-points): 7 s on 4 vCPUs (AMD EPYC).", "Together these used 13 vCPU-hours."]}}